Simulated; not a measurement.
{"formula": "Sc5InSi2", "space_group": "I4/mcm", "property": "a calculation that gave no result", "of": {"calculation": "magnetocrystalline anisotropy", "settings": {"functional": "r2SCAN", "self-consistent": false}}, "method": {"name": "magnetocrystalline anisotropy, for the crystal as relaxed in r²SCAN", "program": "dft"}, "caution": "The crystal's structure or ground state is in some doubt; see the notes after the results.", "structure": {"cell": {"a": 7.207, "c": 12.987}, "sites": [["Sc", "4c", 0, 0, 0], ["Sc", "16l", 0.1648, 0.6648, 0.1387], ["In", "4a", 0, 0, 0.25], ["Si", "8h", 0.3684, 0.8684, 0]], "relaxed_in": "r²SCAN", "starting_structure": "a calculated one from the Alexandria database"}, "ground_state": {"method": "r²SCAN", "program": "dft", "energy_above_hull_meV_per_atom": 22, "magnetic_order": "ferromagnetic", "kind_of_order_is_decided_in_this_method": false}, "notes_on_the_results": {"notes": ["The anisotropy is not settled, since the spins' response to spin–orbit coupling could not be solved.", "The remaining notes are on the crystal's structure and ground state.", "The magnetic order is undecided, since the lowest states are too close to rank with confidence. DFT often gives a metal weak moments that the real one lacks, so this one's may not be real."]}, "run_times": {"this_calculation": ["r²SCAN single point with force-theorem magnetic anisotropy, stopped by an error (16 atoms, 5×5×5 k-mesh, spin-polarised): 36 s on 16 vCPUs (AMD EPYC)."]}}